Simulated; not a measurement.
{"material": "amorphous Al₂Ti₂O₇ on Ge", "family": "amorphous insulators on silicon, germanium and other cubic channels", "design": {"channel": "Ge", "host": "Ti", "guest": "Al", "share": 0.5, "nitrogen": 0}, "what": "one periodic stack of amorphous Al₂Ti₂O₇ and Ge(001), with two interfaces", "formula": "Al24Ti24Ge88O100", "method": "A stack is periodic, with two abrupt interfaces on Ge(001), and has no native oxide, interlayer, hydrogen or fixed charge. The insulator has just enough extra anions to take the electrons of the faces' cut bonds. The insulator was melted and quenched between the faces by the learned potential PET-MAD, with every mass set to 25 u, under restraints that keep the channel whole, its back bonds free of anions, the anions apart and the film unpolarised. Then r²SCAN relaxed it for up to about eight steps at one k-point, with the channel's inner planes held, and lined up the two sides by the potentials at their atoms. The insulator's edges are medians over 6 cells of the glass alone, which PET-MAD quenched and r²SCAN relaxed. They are from PBE0 with 1/ε∞ of exact exchange, in one snapshot of PET-MAD's zero-point and 300 K vibrations. The channel's edges are HSE06's at r²SCAN's lattice, with the valence edge raised as spin–orbit coupling raises r²SCAN's. The code is our DFT code, but for the channel's lattice and spin–orbit shift and the glass's ε∞, which are VASP's.", "check_against_measurements": {"summary": "This method failed its check, against internal photoemission from one group on 12 channels and photoemission from seven groups on silicon. Between channels, a change in the insulator's conduction edge over the channel's valence edge was 0.68 eV off (root mean square), where 0.5 was allowed and predicting no change gives 0.70. A change of insulator was 0.69 eV off for electrons, against 0.64, and 0.87 for holes, against 0.92. Without silica, both were about twice as far off as predicting no change. Against internal photoemission, the conduction edges of insulators other than silica lay 0.5 eV too low on silicon, on average, and 0.5 eV too high on germanium. Barriers for holes were 0.7 eV too high on average, and Al₂O₃'s and HfO₂'s on silicon 0.9 to 2.3 eV too high. Nine of the alloy channels weren't compared, SiGe among them. The channel's gap, which the barrier for electrons subtracts, is unchecked, as are the density, the permittivity and the bonds.", "properties": {}}, "caveats": ["The potential feels no long-range field, and it sets where the ions near the interface end up, and so the interface's dipole. Melting eight pairs again in r²SCAN moved their mean barriers by up to 0.7 eV, and the standard errors leave that out.", "A stack has a gap if r²SCAN gives it over 0.3 eV at its one k-point. The others are averaged in, and the mean is unsound if they are the majority.", "By our own rule, a cell is partly crystallised if its cations' strongest Bragg peak is over half a perfect crystal's. Glassy ones have 0.15 to 0.4 of it, and some lie between.", "The hybrid's gaps of these glasses can miss those of real films by about 2 eV either way. Silica's is 9.9 eV against a measured 8.9 (Afanas'ev and Stesmans, 2000)."], "against_photoemission": "This very pair wasn't compared. In the check's Al₂O₃ on Ge, the insulator's conduction edge over the channel's valence edge is 0.58 eV above one group's measured value, and the barrier for holes is 0.48 eV above what follows from that group's gap of the insulator. This design may miss by another amount.", "this_stack": {"electron_barrier_ev": 1.292, "hole_barrier_ev": 3.659, "r2scan_gap_at_one_k_point_ev": 0.861}, "mean_of_all_stacks": {"electron_barrier_ev": 1.716, "hole_barrier_ev": 3.236, "percent_with_a_gap": 100.0}, "partly_crystallised": false, "strongest_bragg_peak_of_the_cations": 0.212, "mean_atom_of_the_channel_faces": {"bonds_to_insulator_anions": 2.062, "bonds_to_insulator_cations": 0.0, "bonds_along_the_face": 0.0, "share_with_under_four_bonds": 0.0}, "largest_force_left_ev_angstrom": 0.103, "quench_ps": 14.4, "structure_from_learned_potential": {"lattice_angstrom": [[11.361, 0.0, 0.0], [0.0, 11.361, 0.0], [0.0, 0.0, 30.836]], "sites_fractional": [["Ge", 0.9963, 0.005, 0.452], ["Ge", 0.2722, 0.2975, 0.4634], ["Ge", 0.0147, 0.5118, 0.4487], ["Ge", 0.2239, 0.7201, 0.4662], ["Ge", 0.522, 0.0269, 0.4623], ["Ge", 0.7383, 0.2318, 0.4552], ["Ge", 0.496, 0.502, 0.4588], ["Ge", 0.788, 0.7934, 0.4695], ["Ge", 0.1387, 0.3836, 0.4081], ["Ge", 0.3733, 0.1361, 0.4199], ["Ge", 0.135, 0.8734, 0.4168], ["Ge", 0.3744, 0.6343, 0.4161], ["Ge", 0.629, 0.3838, 0.4147], ["Ge", 0.8777, 0.1324, 0.4076], ["Ge", 0.632, 0.8796, 0.4192], ["Ge", 0.8699, 0.6389, 0.4166], ["Ge", 0.0072, 0.257, 0.3666], ["Ge", 0.2559, 0.0039, 0.3715], ["Ge", 0.0029, 0.7547, 0.3697], ["Ge", 0.2615, 0.5101, 0.3659], ["Ge", 0.5012, 0.2533, 0.3704], ["Ge", 0.7502, 0.9992, 0.3678], ["Ge", 0.5041, 0.7562, 0.3715], ["Ge", 0.7536, 0.5064, 0.3695], ["Ge", 0.125, 0.125, 0.3224], ["Ge", 0.375, 0.375, 0.3224], ["Ge", 0.125, 0.625, 0.3224], ["Ge", 0.375, 0.875, 0.3224], ["Ge", 0.625, 0.125, 0.3224], ["Ge", 0.875, 0.375, 0.3224], ["Ge", 0.625, 0.625, 0.3224], ["Ge", 0.875, 0.875, 0.3224], ["Ge", 0.0, 0.0, 0.2763], ["Ge", 0.25, 0.25, 0.2763], ["Ge", 0.0, 0.5, 0.2763], ["Ge", 0.25, 0.75, 0.2763], ["Ge", 0.5, 0.0, 0.2763], ["Ge", 0.75, 0.25, 0.2763], ["Ge", 0.5, 0.5, 0.2763], ["Ge", 0.75, 0.75, 0.2763], ["Ge", 0.125, 0.375, 0.2303], ["Ge", 0.375, 0.125, 0.2303], ["Ge", 0.125, 0.875, 0.2303], ["Ge", 0.375, 0.625, 0.2303], ["Ge", 0.625, 0.375, 0.2303], ["Ge", 0.875, 0.125, 0.2303], ["Ge", 0.625, 0.875, 0.2303], ["Ge", 0.875, 0.625, 0.2303], ["Ge", 0.0, 0.25, 0.1842], ["Ge", 0.25, 0.0, 0.1842], ["Ge", 0.0, 0.75, 0.1842], ["Ge", 0.25, 0.5, 0.1842], ["Ge", 0.5, 0.25, 0.1842], ["Ge", 0.75, 0.0, 0.1842], ["Ge", 0.5, 0.75, 0.1842], ["Ge", 0.75, 0.5, 0.1842], ["Ge", 0.125, 0.125, 0.1382], ["Ge", 0.375, 0.375, 0.1382], ["Ge", 0.125, 0.625, 0.1382], ["Ge", 0.375, 0.875, 0.1382], ["Ge", 0.625, 0.125, 0.1382], ["Ge", 0.875, 0.375, 0.1382], ["Ge", 0.625, 0.625, 0.1382], ["Ge", 0.875, 0.875, 0.1382], ["Ge", 0.0012, 0.0047, 0.0886], ["Ge", 0.2454, 0.2517, 0.0916], ["Ge", 0.0048, 0.4984, 0.0933], ["Ge", 0.2495, 0.7518, 0.09], ["Ge", 0.5001, 0.0013, 0.0891], ["Ge", 0.7492, 0.2509, 0.0882], ["Ge", 0.5057, 0.5017, 0.0893], ["Ge", 0.7393, 0.757, 0.0915], ["Ge", 0.1113, 0.3634, 0.0448], ["Ge", 0.3746, 0.1325, 0.0443], ["Ge", 0.1295, 0.8814, 0.0414], ["Ge", 0.3772, 0.628, 0.0445], ["Ge", 0.6289, 0.3774, 0.0391], ["Ge", 0.8782, 0.1319, 0.0395], ["Ge", 0.6192, 0.8774, 0.0395], ["Ge", 0.8739, 0.629, 0.0532], ["Ge", 0.9632, 0.264, 0.9808], ["Ge", 0.2735, 0.9917, 0.9934], ["Ge", 0.9711, 0.7691, 0.0056], ["Ge", 0.2604, 0.4806, 0.0056], ["Ge", 0.4716, 0.2769, 0.9956], ["Ge", 0.7673, 0.9841, 0.9938], ["Ge", 0.4716, 0.7692, 0.9917], ["Ge", 0.79, 0.4914, 0.0005], ["O", 0.8091, 0.0351, 0.8618], ["Al", 0.2543, 0.5224, 0.7611], ["Al", 0.1232, 0.6383, 0.9282], ["O", 0.3084, 0.2744, 0.8952], ["Al", 0.0666, 0.8489, 0.6133], ["Ti", 0.3185, 0.8635, 0.7498], ["Al", 0.7062, 0.3975, 0.5836], ["O", 0.2275, 0.6353, 0.6528], ["O", 0.0115, 0.5621, 0.8954], ["O", 0.0215, 0.2683, 0.56], ["O", 0.9168, 0.4146, 0.981], ["O", 0.5716, 0.0187, 0.7958], ["Ti", 0.5203, 0.9165, 0.5612], ["O", 0.9709, 0.2817, 0.7594], ["O", 0.8064, 0.2451, 0.5067], ["O", 0.4052, 0.3772, 0.4679], ["Al", 0.258, 0.9727, 0.6155], ["Al", 0.8396, 0.7316, 0.6507], ["Ti", 0.2363, 0.907, 0.8933], ["O", 0.6092, 0.5198, 0.5937], ["O", 0.7626, 0.5748, 0.9512], ["Ti", 0.0458, 0.2441, 0.8349], ["Al", 0.807, 0.2976, 0.7527], ["Ti", 0.1617, 0.3672, 0.5665], ["O", 0.0881, 0.0775, 0.7329], ["O", 0.091, 0.17, 0.88], ["Al", 0.5283, 0.6117, 0.558], ["Al", 0.8421, 0.7244, 0.8314], ["Al", 0.9924, 0.4792, 0.7436], ["Ti", 0.4824, 0.9608, 0.8409], ["O", 0.5216, 0.7159, 0.9416], ["O", 0.104, 0.6221, 0.4721], ["O", 0.3228, 0.4312, 0.7998], ["O", 0.3044, 0.2602, 0.7195], ["O", 0.3, 0.0207, 0.7678], ["O", 0.6495, 0.2573, 0.5731], ["Al", 0.7539, 0.8048, 0.7528], ["O", 0.1088, 0.253, 0.962], ["O", 0.2145, 0.8223, 0.5973], ["O", 0.7256, 0.007, 0.9394], ["O", 0.8953, 0.0585, 0.6692], ["O", 0.3674, 0.8788, 0.9722], ["Al", 0.6034, 0.5658, 0.65], ["Ti", 0.0896, 0.5544, 0.8407], ["O", 0.4442, 0.0966, 0.8629], ["O", 0.4258, 0.97, 0.6071], ["O", 0.2622, 0.7303, 0.5202], ["O", 0.8205, 0.7813, 0.8893], ["O", 0.1515, 0.5268, 0.5661], ["Ti", 0.2989, 0.4138, 0.8575], ["O", 0.8273, 0.4473, 0.5572], ["O", 0.2279, 0.3126, 0.5175], ["O", 0.6322, 0.0314, 0.656], ["Ti", 0.3818, 0.1597, 0.7552], ["Ti", 0.6186, 0.2961, 0.6658], ["Al", 0.4804, 0.2342, 0.8914], ["O", 0.7799, 0.7864, 0.5269], ["O", 0.3092, 0.0795, 0.6556], ["O", 0.8055, 0.5785, 0.8566], ["O", 0.1133, 0.96, 0.6486], ["O", 0.9968, 0.4884, 0.6519], ["O", 0.9891, 0.6869, 0.9562], ["O", 0.5713, 0.4354, 0.6793], ["O", 0.5042, 0.211, 0.9468], ["Ti", 0.0281, 0.7349, 0.7724], ["Al", 0.5059, 0.7576, 0.8885], ["Al", 0.1948, 0.1932, 0.9213], ["O", 0.864, 0.2148, 0.939], ["Ti", 0.8219, 0.9117, 0.5628], ["O", 0.5285, 0.6682, 0.8432], ["O", 0.1764, 0.956, 0.8426], ["O", 0.8719, 0.8706, 0.9818], ["O", 0.3508, 0.6311, 0.7383], ["Al", 0.716, 0.146, 0.5441], ["O", 0.9884, 0.0905, 0.8123], ["O", 0.9631, 0.4875, 0.8008], ["O", 0.8873, 0.3027, 0.8541], ["O", 0.0602, 0.0809, 0.4962], ["O", 0.62, 0.7287, 0.7552], ["O", 0.4246, 0.8269, 0.7916], ["O", 0.2105, 0.5631, 0.9623], ["Ti", 0.2476, 0.6582, 0.5756], ["O", 0.4587, 0.9616, 0.5083], ["O", 0.7935, 0.858, 0.619], ["O", 0.2358, 0.5581, 0.8722], ["O", 0.989, 0.9125, 0.5693], ["O", 0.9936, 0.7285, 0.6379], ["O", 0.9697, 0.9068, 0.7757], ["O", 0.35, 0.8384, 0.6943], ["Al", 0.7427, 0.9189, 0.8934], ["O", 0.1652, 0.7802, 0.9106], ["Al", 0.4755, 0.0644, 0.6553], ["O", 0.4766, 0.2238, 0.6492], ["O", 0.7571, 0.3603, 0.6379], ["O", 0.1565, 0.6166, 0.79], ["Ti", 0.1199, 0.2508, 0.7401], ["O", 0.161, 0.8397, 0.7602], ["O", 0.3829, 0.5928, 0.5751], ["O", 0.1183, 0.216, 0.673], ["O", 0.5476, 0.7658, 0.5611], ["O", 0.4754, 0.3735, 0.8589], ["O", 0.9779, 0.4025, 0.4847], ["O", 0.7633, 0.5976, 0.6545], ["Al", 0.9088, 0.3484, 0.5298], ["O", 0.8814, 0.9203, 0.4756], ["Ti", 0.5583, 0.3794, 0.8063], ["Ti", 0.8487, 0.0098, 0.8019], ["O", 0.234, 0.0417, 0.9371], ["Ti", 0.1135, 0.9997, 0.7873], ["O", 0.1308, 0.3855, 0.844], ["O", 0.8579, 0.0786, 0.5587], ["O", 0.1788, 0.2019, 0.7921], ["O", 0.5978, 0.8862, 0.8751], ["O", 0.4816, 0.0844, 0.7174], ["Ti", 0.5033, 0.6708, 0.7852], ["O", 0.3683, 0.3875, 0.9805], ["O", 0.6914, 0.239, 0.716], ["O", 0.6384, 0.1267, 0.4835], ["Al", 0.3586, 0.6831, 0.6816], ["O", 0.6629, 0.9951, 0.5569], ["O", 0.2562, 0.3256, 0.6112], ["O", 0.7766, 0.1513, 0.7812], ["O", 0.8606, 0.6984, 0.7723], ["O", 0.5329, 0.5059, 0.7772], ["O", 0.0034, 0.7128, 0.8321], ["O", 0.1757, 0.0661, 0.5775], ["O", 0.5552, 0.5623, 0.5051], ["Ti", 0.8661, 0.636, 0.9145], ["Al", 0.8385, 0.4421, 0.831], ["Ti", 0.7917, 0.1902, 0.8884], ["O", 0.729, 0.3805, 0.7966], ["O", 0.5094, 0.2405, 0.7784], ["Ti", 0.7688, 0.9664, 0.6733], ["O", 0.1434, 0.4262, 0.7362], ["O", 0.7714, 0.86, 0.8105], ["O", 0.4929, 0.6632, 0.6572], ["Ti", 0.0356, 0.0904, 0.554], ["O", 0.8556, 0.4277, 0.72], ["O", 0.382, 0.8523, 0.8762], ["O", 0.7298, 0.9702, 0.7366], ["Al", 0.048, 0.0719, 0.6785], ["Ti", 0.634, 0.098, 0.7524], ["O", 0.647, 0.2325, 0.8789], ["Al", 0.8512, 0.4637, 0.6639], ["O", 0.8066, 0.8106, 0.6972], ["Ti", 0.2808, 0.2356, 0.6586], ["Al", 0.0781, 0.6112, 0.6657], ["O", 0.029, 0.6277, 0.7216]]}, "structure_after_r2scan": {"lattice_angstrom": [[11.361, 0.0, 0.0], [0.0, 11.361, 0.0], [0.0, 0.0, 30.836]], "sites_fractional": [["Ge", 0.9909, 0.9911, 0.4524], ["Ge", 0.2779, 0.2884, 0.4626], ["Ge", 0.0209, 0.5044, 0.4562], ["Ge", 0.2268, 0.7165, 0.4613], ["Ge", 0.5208, 0.0155, 0.4617], ["Ge", 0.7362, 0.222, 0.4553], ["Ge", 0.492, 0.492, 0.4592], ["Ge", 0.7832, 0.7815, 0.4674], ["Ge", 0.1361, 0.377, 0.4114], ["Ge", 0.377, 0.1306, 0.4197], ["Ge", 0.1324, 0.8692, 0.4155], ["Ge", 0.3764, 0.6249, 0.4145], ["Ge", 0.6265, 0.3755, 0.4155], ["Ge", 0.8778, 0.1251, 0.4086], ["Ge", 0.6312, 0.8726, 0.4184], ["Ge", 0.8737, 0.625, 0.4197], ["Ge", 0.0052, 0.2547, 0.367], ["Ge", 0.254, 0.0022, 0.3707], ["Ge", 0.9991, 0.7479, 0.3699], ["Ge", 0.2554, 0.5035, 0.3662], ["Ge", 0.4997, 0.2499, 0.3693], ["Ge", 0.748, 0.9961, 0.3674], ["Ge", 0.502, 0.7526, 0.3699], ["Ge", 0.7518, 0.5026, 0.3699], ["Ge", 0.125, 0.125, 0.3224], ["Ge", 0.375, 0.375, 0.3224], ["Ge", 0.125, 0.625, 0.3224], ["Ge", 0.375, 0.875, 0.3224], ["Ge", 0.625, 0.125, 0.3224], ["Ge", 0.875, 0.375, 0.3224], ["Ge", 0.625, 0.625, 0.3224], ["Ge", 0.875, 0.875, 0.3224], ["Ge", 0.0, 0.0, 0.2763], ["Ge", 0.25, 0.25, 0.2763], ["Ge", 0.0, 0.5, 0.2763], ["Ge", 0.25, 0.75, 0.2763], ["Ge", 0.5, 0.0, 0.2763], ["Ge", 0.75, 0.25, 0.2763], ["Ge", 0.5, 0.5, 0.2763], ["Ge", 0.75, 0.75, 0.2763], ["Ge", 0.125, 0.375, 0.2303], ["Ge", 0.375, 0.125, 0.2303], ["Ge", 0.125, 0.875, 0.2303], ["Ge", 0.375, 0.625, 0.2303], ["Ge", 0.625, 0.375, 0.2303], ["Ge", 0.875, 0.125, 0.2303], ["Ge", 0.625, 0.875, 0.2303], ["Ge", 0.875, 0.625, 0.2303], ["Ge", 0.0, 0.25, 0.1842], ["Ge", 0.25, 0.0, 0.1842], ["Ge", 0.0, 0.75, 0.1842], ["Ge", 0.25, 0.5, 0.1842], ["Ge", 0.5, 0.25, 0.1842], ["Ge", 0.75, 0.0, 0.1842], ["Ge", 0.5, 0.75, 0.1842], ["Ge", 0.75, 0.5, 0.1842], ["Ge", 0.125, 0.125, 0.1382], ["Ge", 0.375, 0.375, 0.1382], ["Ge", 0.125, 0.625, 0.1382], ["Ge", 0.375, 0.875, 0.1382], ["Ge", 0.625, 0.125, 0.1382], ["Ge", 0.875, 0.375, 0.1382], ["Ge", 0.625, 0.625, 0.1382], ["Ge", 0.875, 0.875, 0.1382], ["Ge", 0.9989, 0.0024, 0.0894], ["Ge", 0.2431, 0.2523, 0.0929], ["Ge", 0.0054, 0.4968, 0.0942], ["Ge", 0.2488, 0.7513, 0.0915], ["Ge", 0.4984, 0.0002, 0.0901], ["Ge", 0.7469, 0.2495, 0.0897], ["Ge", 0.5034, 0.5018, 0.091], ["Ge", 0.7403, 0.7547, 0.0926], ["Ge", 0.1014, 0.3541, 0.0467], ["Ge", 0.3666, 0.1279, 0.0462], ["Ge", 0.1225, 0.8727, 0.0425], ["Ge", 0.3689, 0.6204, 0.0469], ["Ge", 0.6196, 0.3724, 0.0413], ["Ge", 0.8677, 0.1226, 0.0417], ["Ge", 0.6125, 0.8682, 0.0416], ["Ge", 0.8709, 0.6224, 0.0543], ["Ge", 0.9503, 0.2521, 0.9856], ["Ge", 0.2654, 0.9836, 0.997], ["Ge", 0.9666, 0.7586, 0.0058], ["Ge", 0.2478, 0.4752, 0.0102], ["Ge", 0.4582, 0.2741, 0.999], ["Ge", 0.7583, 0.9726, 0.9972], ["Ge", 0.4638, 0.7598, 0.9962], ["Ge", 0.78, 0.4838, 0.0046], ["O", 0.7905, 0.0212, 0.8649], ["Al", 0.2314, 0.507, 0.7652], ["Al", 0.1145, 0.6186, 0.927], ["O", 0.29, 0.2607, 0.8987], ["Al", 0.0467, 0.8171, 0.6153], ["Ti", 0.2971, 0.8517, 0.7541], ["Al", 0.6899, 0.3785, 0.5856], ["O", 0.2042, 0.6088, 0.6686], ["O", 0.9928, 0.5418, 0.8983], ["O", 0.0114, 0.2467, 0.562], ["O", 0.9018, 0.402, 0.985], ["O", 0.5512, 0.0065, 0.7976], ["Ti", 0.5073, 0.9018, 0.561], ["O", 0.9417, 0.2705, 0.7511], ["O", 0.8029, 0.2401, 0.5072], ["O", 0.3887, 0.3883, 0.479], ["Al", 0.2396, 0.9431, 0.6171], ["Al", 0.816, 0.7078, 0.6514], ["Ti", 0.2153, 0.8961, 0.8953], ["O", 0.5895, 0.501, 0.5944], ["O", 0.751, 0.5656, 0.9552], ["Ti", 0.0269, 0.2271, 0.8388], ["Al", 0.7747, 0.2808, 0.7542], ["Ti", 0.152, 0.3459, 0.5604], ["O", 0.0662, 0.0581, 0.7336], ["O", 0.073, 0.1512, 0.8834], ["Al", 0.5191, 0.5993, 0.5571], ["Al", 0.8166, 0.7076, 0.8342], ["Al", 0.963, 0.4523, 0.7411], ["Ti", 0.4633, 0.9486, 0.8435], ["O", 0.5067, 0.7057, 0.9453], ["O", 0.11, 0.6204, 0.4763], ["O", 0.3029, 0.4202, 0.8052], ["O", 0.2765, 0.2396, 0.7173], ["O", 0.2778, 0.0097, 0.7715], ["O", 0.638, 0.2399, 0.5719], ["Al", 0.7319, 0.7858, 0.7547], ["O", 0.0935, 0.2384, 0.9647], ["O", 0.1944, 0.7893, 0.5982], ["O", 0.7113, 0.9902, 0.943], ["O", 0.8754, 0.0293, 0.6702], ["O", 0.3634, 0.8731, 0.9787], ["Al", 0.5749, 0.5453, 0.6506], ["Ti", 0.0611, 0.5316, 0.8422], ["O", 0.4281, 0.0832, 0.8671], ["O", 0.4064, 0.9458, 0.6075], ["O", 0.2749, 0.7332, 0.5153], ["O", 0.7985, 0.7663, 0.8917], ["O", 0.1503, 0.5078, 0.5637], ["Ti", 0.2785, 0.4012, 0.8625], ["O", 0.82, 0.4277, 0.5656], ["O", 0.2221, 0.2729, 0.5159], ["O", 0.6102, 0.0086, 0.6581], ["Ti", 0.3592, 0.144, 0.7537], ["Ti", 0.5886, 0.2762, 0.6672], ["Al", 0.4642, 0.2208, 0.8953], ["O", 0.7658, 0.7737, 0.5252], ["O", 0.288, 0.0515, 0.6575], ["O", 0.7857, 0.5602, 0.859], ["O", 0.0958, 0.9259, 0.6515], ["O", 0.9685, 0.4624, 0.6715], ["O", 0.9759, 0.6775, 0.9557], ["O", 0.5382, 0.415, 0.6798], ["O", 0.4848, 0.202, 0.9509], ["Ti", 0.0073, 0.7186, 0.7768], ["Al", 0.4849, 0.7464, 0.8923], ["Al", 0.1774, 0.1774, 0.9242], ["O", 0.8483, 0.202, 0.9434], ["Ti", 0.8051, 0.8926, 0.5629], ["O", 0.4987, 0.6529, 0.8477], ["O", 0.1539, 0.9442, 0.8446], ["O", 0.8701, 0.8669, 0.9857], ["O", 0.3348, 0.6163, 0.7461], ["Al", 0.7061, 0.1305, 0.5422], ["O", 0.9648, 0.0791, 0.8146], ["O", 0.9421, 0.4629, 0.8018], ["O", 0.8692, 0.2869, 0.8573], ["O", 0.0544, 0.0592, 0.4987], ["O", 0.5961, 0.7147, 0.7603], ["O", 0.4023, 0.8167, 0.7964], ["O", 0.1891, 0.564, 0.9701], ["Ti", 0.2377, 0.6473, 0.5643], ["O", 0.4548, 0.9507, 0.5078], ["O", 0.7728, 0.8336, 0.6197], ["O", 0.2097, 0.542, 0.8799], ["O", 0.9699, 0.8877, 0.5728], ["O", 0.9714, 0.6976, 0.6409], ["O", 0.9484, 0.8912, 0.7804], ["O", 0.3308, 0.8201, 0.6994], ["Al", 0.7235, 0.9052, 0.896], ["O", 0.1504, 0.7676, 0.9131], ["Al", 0.4535, 0.0402, 0.6557], ["O", 0.4518, 0.199, 0.6487], ["O", 0.7292, 0.3399, 0.6416], ["O", 0.1375, 0.6016, 0.7961], ["Ti", 0.0948, 0.2337, 0.7382], ["O", 0.1404, 0.8247, 0.765], ["O", 0.3728, 0.5875, 0.5748], ["O", 0.0947, 0.1882, 0.6711], ["O", 0.5414, 0.7525, 0.5637], ["O", 0.4578, 0.3586, 0.8628], ["O", 0.9981, 0.41, 0.5002], ["O", 0.7356, 0.5765, 0.6562], ["Al", 0.9019, 0.3373, 0.5342], ["O", 0.8781, 0.9054, 0.4765], ["Ti", 0.5323, 0.3624, 0.809], ["Ti", 0.8264, 0.9933, 0.8049], ["O", 0.2196, 0.0273, 0.9407], ["Ti", 0.0905, 0.9875, 0.7897], ["O", 0.1121, 0.368, 0.8486], ["O", 0.8459, 0.0586, 0.5568], ["O", 0.1459, 0.1891, 0.7923], ["O", 0.5782, 0.8731, 0.8779], ["O", 0.461, 0.0636, 0.7182], ["Ti", 0.478, 0.6559, 0.7893], ["O", 0.3569, 0.3858, 0.9838], ["O", 0.6588, 0.2214, 0.7182], ["O", 0.6382, 0.1144, 0.4844], ["Al", 0.338, 0.6639, 0.6883], ["O", 0.6497, 0.9812, 0.5594], ["O", 0.2329, 0.2997, 0.6088], ["O", 0.7547, 0.1307, 0.7806], ["O", 0.8371, 0.6832, 0.7762], ["O", 0.5148, 0.4923, 0.7816], ["O", 0.9783, 0.6929, 0.836], ["O", 0.1586, 0.0388, 0.5809], ["O", 0.5546, 0.5562, 0.5048], ["Ti", 0.8518, 0.6233, 0.9171], ["Al", 0.8154, 0.4236, 0.8328], ["Ti", 0.7764, 0.1757, 0.8929], ["O", 0.7029, 0.3557, 0.8014], ["O", 0.475, 0.2276, 0.7804], ["Ti", 0.7473, 0.9395, 0.6729], ["O", 0.1225, 0.4085, 0.7413], ["O", 0.7486, 0.8463, 0.8133], ["O", 0.4706, 0.6449, 0.6627], ["Ti", 0.0221, 0.0699, 0.555], ["O", 0.8063, 0.4199, 0.7264], ["O", 0.3628, 0.8437, 0.8807], ["O", 0.7071, 0.9454, 0.7369], ["Al", 0.0288, 0.0431, 0.6789], ["Ti", 0.6139, 0.0722, 0.7512], ["O", 0.631, 0.2175, 0.885], ["Al", 0.8157, 0.4442, 0.6702], ["O", 0.7837, 0.7855, 0.6985], ["Ti", 0.2553, 0.209, 0.656], ["Al", 0.0557, 0.5911, 0.6741], ["O", 0.0057, 0.6132, 0.7289]]}, "definitions": "The barrier for holes is the channel's valence edge less the insulator's, and that for electrons is the insulator's conduction edge less the channel's. By our own rule, the glass's valence edge passes over one filled level for every 20 anions, which in oxides usually puts it 0.2 to 0.7 eV under the highest, and with nitrogen can put it further. Its conduction edge passes over up to as many empty levels that are spread over fewer than ten atoms.", "run_times": ["r²SCAN and HSE06 on the channel's crystal in our DFT code (8 atoms): 44 s on 16 vCPUs (Intel Xeon).", "melt, quench and vibrations of the glass with PET-MAD, 6 runs (110 atoms): 818 to 1,363 s each on 4 vCPUs (Intel Xeon).", "r²SCAN relaxation of the glass in our DFT code, 6 runs (110 atoms): 114 to 442 s each on 16 vCPUs (AMD EPYC, Intel Xeon).", "levels of the glass in our DFT code, once with HSE06 and twice with dielectric-dependent PBE0, 6 runs (110 atoms): 258 to 387 s each on 16 vCPUs (AMD EPYC, Intel Xeon).", "melt and quench of the insulator on the channel with PET-MAD, 10 runs (236 atoms): 749 to 1,516 s each on 16 vCPUs (AMD EPYC, Intel Xeon).", "r²SCAN relaxation of the stack in our DFT code, 10 runs (236 atoms): 211 to 772 s each on 16 vCPUs (AMD EPYC, Intel Xeon)."]}